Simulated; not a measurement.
{"material": "amorphous B₁O₁.₀₉N₀.₂₇ on monolayer MoS₂", "family": "amorphous insulators on monolayer channels", "design": {"channel": "MoS2", "host": "B", "guest": null, "share": 0.5, "nitrogen": 0.2}, "what": "one periodic stack of amorphous B₁O₁.₀₉N₀.₂₇ and monolayer MoS₂, with two interfaces", "formula": "Mo12B64H8N18O73S24", "method": "A stack is periodic, with one perfect trigonal prismatic sheet of 12 formula units between the two faces of a film of the insulator. The film was melted and quenched alone by the learned potential PET-MAD, with every mass set to 25 u, and four hydrogens on each face, which extra anions balance (two H₂O in an oxide). Restraints kept it within 21 Å, the anions apart, and each hydrogen on an anion near its face. That potential, with D3's dispersion, laid the sheet on the film and set the stack's height. Then r²SCAN+rVV10 relaxed its atoms for up to about eight steps at Γ, and r²SCAN at one other k-point lined up the sheet and the film's middle by the potentials at their atoms. The insulator's edges are medians over 6 cells of the glass alone, which PET-MAD quenched and r²SCAN relaxed. They are from PBE0 with 1/ε∞ of exact exchange, in one snapshot of PET-MAD's zero-point and 300 K vibrations. The sheet is cut from the 2H crystal, as r²SCAN+rVV10 relaxes that. Its edges are the free sheet's in HSE06, each moved as spin–orbit coupling moves r²SCAN's. The code is our DFT code, but for the crystal, the spin–orbit shifts and the glass's ε∞, which are VASP's.", "check_against_measurements": {"summary": "This method failed its check, against 20 barriers for holes by photoemission on MoS₂ and WS₂ of one or more layers. A change of insulator was 1.31 eV off (root mean square), where 0.5 was allowed and predicting no change gives 1.28. The values were 1.0 eV off, and the worst, one each of TiO₂ and ZnO, 2.5 eV. Three changes of channel on silica were 0.95 eV off, against 0.57. Six conduction edges by internal photoemission were from 0.4 eV too low to 1.4 eV too high. These figures are from before hydrogen was tethered to the anions in the melt. The channel's gap, which the barrier for electrons subtracts, is unchecked, as are the density, the permittivity and the bonds.", "properties": {}}, "caveats": ["The barriers rest on the dipoles of the film's faces, which the potential and the assumed amount of hydrogen set, and the standard errors leave that out. The potential feels no long-range field, and nothing keeps a film unpolarised. So a stack's barriers are for the film's middle, between faces whose own can differ by 2 eV. An insulator that is grown on a sheet may meet it quite differently, and its screening of the sheet's gap isn't included.", "A stack has a gap if r²SCAN gives it over 0.3 eV at its one k-point. The others are averaged in, and the mean is unsound if they are the majority.", "By our own rule, a cell is partly crystallised if its cations' strongest Bragg peak is over half a perfect crystal's. Glassy ones have 0.15 to 0.4 of it, and some lie between.", "The hybrid's gaps of these glasses can miss those of real films by about 2 eV either way. Silica's is 9.9 eV against a measured 8.9 (Afanas'ev and Stesmans, 2000).", "The quick quench leaves defects in some films, such as molecules of water, or silicon with under four anions."], "this_stack": {"electron_barrier_ev": 2.743, "hole_barrier_ev": 3.533, "r2scan_gap_at_one_k_point_ev": 2.11}, "mean_of_all_stacks": {"electron_barrier_ev": 3.092, "hole_barrier_ev": 3.188, "percent_with_a_gap": 93.75}, "partly_crystallised": false, "strongest_bragg_peak_of_the_cations": 0.192, "closest_pair_across_without_hydrogen": {"atoms": "S–B", "angstrom": 2.99}, "hydrogens_on_no_anion": 0, "quench_ps": 14.7, "structure_from_learned_potential": {"lattice_angstrom": [[11.0, 0.0, 0.0], [-5.5, 9.526, 0.0], [0.0, 0.0, 28.65]], "sites_fractional": [["Mo", 0.1553, 0.6683, 0.0571], ["S", 0.8221, 0.3347, 0.004], ["S", 0.8213, 0.336, 0.1117], ["Mo", 0.3216, 0.0018, 0.0574], ["S", 0.9895, 0.6695, 0.0029], ["S", 0.9891, 0.6684, 0.1116], ["Mo", 0.1545, 0.1687, 0.058], ["S", 0.822, 0.8363, 0.0034], ["S", 0.8211, 0.8345, 0.1121], ["Mo", 0.3206, 0.5017, 0.0575], ["S", 0.9882, 0.1681, 0.0035], ["S", 0.9878, 0.1683, 0.1122], ["Mo", 0.4881, 0.8353, 0.0572], ["S", 0.1543, 0.5008, 0.0032], ["S", 0.1541, 0.5023, 0.1118], ["Mo", 0.4881, 0.3353, 0.057], ["S", 0.1551, 0.0031, 0.0039], ["S", 0.1549, 0.0018, 0.1119], ["Mo", 0.6546, 0.6684, 0.0573], ["S", 0.3202, 0.3351, 0.0034], ["S", 0.3222, 0.3357, 0.1118], ["Mo", 0.8215, 0.0017, 0.0579], ["S", 0.4876, 0.6683, 0.003], ["S", 0.4877, 0.6693, 0.1111], ["Mo", 0.6551, 0.1675, 0.0577], ["S", 0.3218, 0.8353, 0.0029], ["S", 0.3213, 0.8348, 0.1115], ["Mo", 0.8224, 0.5023, 0.0571], ["S", 0.4891, 0.1682, 0.0031], ["S", 0.4885, 0.1695, 0.1116], ["Mo", 0.9886, 0.8352, 0.0577], ["S", 0.6551, 0.5027, 0.0027], ["S", 0.6553, 0.5011, 0.1109], ["Mo", 0.9884, 0.3347, 0.0579], ["S", 0.6557, 0.0014, 0.0033], ["S", 0.6543, 0.0009, 0.112], ["B", 0.0564, 0.893, 0.5028], ["B", 0.4304, 0.3248, 0.5021], ["B", 0.6504, 0.1839, 0.5824], ["N", 0.6505, 0.3055, 0.5931], ["N", 0.6421, 0.9812, 0.4816], ["B", 0.3189, 0.3833, 0.449], ["O", 0.5544, 0.5468, 0.2015], ["N", 0.7693, 0.2064, 0.9015], ["B", 0.1763, 0.6926, 0.3445], ["N", 0.1579, 0.9941, 0.8944], ["O", 0.1483, 0.9938, 0.5893], ["O", 0.2375, 0.1281, 0.4076], ["O", 0.6557, 0.1678, 0.2145], ["O", 0.9587, 0.8245, 0.7267], ["O", 0.5654, 0.4738, 0.5902], ["O", 0.5313, 0.4474, 0.4781], ["B", 0.5334, 0.0357, 0.7165], ["B", 0.6998, 0.0675, 0.8852], ["B", 0.4308, 0.1368, 0.3443], ["O", 0.9772, 0.3874, 0.3261], ["O", 0.2638, 0.2956, 0.698], ["O", 0.9891, 0.8399, 0.2132], ["O", 0.5279, 0.7326, 0.2345], ["O", 0.1117, 0.7091, 0.844], ["O", 0.4906, 0.5846, 0.7936], ["O", 0.3669, 0.3721, 0.2744], ["B", 0.7875, 0.8619, 0.5777], ["O", 0.8036, 0.5904, 0.205], ["B", 0.5566, 0.7996, 0.6032], ["O", 0.1663, 0.3924, 0.2867], ["B", 0.0548, 0.7265, 0.8029], ["B", 0.4236, 0.6489, 0.8141], ["O", 0.1924, 0.6044, 0.3142], ["O", 0.9846, 0.0545, 0.827], ["B", 0.7861, 0.1731, 0.744], ["O", 0.6826, 0.635, 0.8411], ["O", 0.3285, 0.0615, 0.3119], ["O", 0.1542, 0.5912, 0.4535], ["O", 0.9163, 0.2628, 0.7215], ["B", 0.6768, 0.5683, 0.2315], ["B", 0.6556, 0.1348, 0.3693], ["O", 0.9225, 0.9651, 0.5814], ["B", 0.2202, 0.1252, 0.4558], ["B", 0.2823, 0.4201, 0.2627], ["B", 0.1193, 0.137, 0.8105], ["O", 0.3204, 0.9291, 0.5988], ["O", 0.4059, 0.9984, 0.7047], ["B", 0.9488, 0.3192, 0.7663], ["B", 0.8691, 0.7313, 0.7587], ["O", 0.6726, 0.3766, 0.8999], ["B", 0.7854, 0.205, 0.2337], ["O", 0.132, 0.1801, 0.7649], ["O", 0.0606, 0.433, 0.7848], ["O", 0.4407, 0.2478, 0.226], ["N", 0.6895, 0.0328, 0.3911], ["B", 0.1972, 0.5044, 0.7712], ["O", 0.7968, 0.1157, 0.2651], ["B", 0.2618, 0.005, 0.6134], ["B", 0.7295, 0.119, 0.5054], ["O", 0.7691, 0.783, 0.6772], ["O", 0.4295, 0.745, 0.5082], ["B", 0.6913, 0.9217, 0.3646], ["B", 0.4779, 0.3617, 0.2537], ["N", 0.7192, 0.6792, 0.7557], ["O", 0.3281, 0.4951, 0.6535], ["O", 0.6839, 0.9224, 0.3172], ["O", 0.4049, 0.0203, 0.2182], ["O", 0.3722, 0.2226, 0.9032], ["N", 0.2983, 0.2645, 0.4778], ["O", 0.0539, 0.3582, 0.4809], ["B", 0.6296, 0.6299, 0.7964], ["N", 0.3183, 0.5091, 0.217], ["B", 0.9383, 0.3162, 0.4524], ["B", 0.0263, 0.9687, 0.6087], ["O", 0.5715, 0.0588, 0.6076], ["O", 0.5387, 0.6613, 0.6131], ["B", 0.3496, 0.1078, 0.2221], ["B", 0.5672, 0.3495, 0.5745], ["B", 0.2354, 0.8035, 0.8195], ["O", 0.5479, 0.9768, 0.2674], ["O", 0.0073, 0.9435, 0.6561], ["O", 0.0883, 0.6438, 0.3816], ["O", 0.9007, 0.3278, 0.2222], ["B", 0.2441, 0.9189, 0.3075], ["N", 0.9606, 0.4021, 0.4108], ["B", 0.035, 0.8859, 0.8938], ["O", 0.2367, 0.1816, 0.8362], ["B", 0.9116, 0.8535, 0.6863], ["O", 0.3661, 0.8849, 0.8332], ["B", 0.6772, 0.005, 0.2832], ["B", 0.2701, 0.4208, 0.6952], ["B", 0.6521, 0.7282, 0.4208], ["B", 0.5488, 0.8365, 0.4817], ["N", 0.8121, 0.1907, 0.4635], ["N", 0.5487, 0.7311, 0.4505], ["N", 0.1346, 0.9984, 0.4784], ["B", 0.3343, 0.0717, 0.6966], ["O", 0.7109, 0.8185, 0.3845], ["O", 0.536, 0.6167, 0.6962], ["B", 0.6215, 0.6086, 0.5863], ["O", 0.5568, 0.9871, 0.8831], ["B", 0.829, 0.6884, 0.5309], ["B", 0.4809, 0.6068, 0.2151], ["O", 0.755, 0.7169, 0.2504], ["O", 0.1409, 0.8611, 0.2745], ["O", 0.2966, 0.1212, 0.7339], ["B", 0.6729, 0.6944, 0.7094], ["O", 0.2878, 0.6044, 0.8019], ["B", 0.4634, 0.5874, 0.6554], ["B", 0.8972, 0.3515, 0.3652], ["B", 0.7179, 0.0612, 0.44], ["O", 0.7557, 0.2676, 0.3591], ["B", 0.0677, 0.5477, 0.4152], ["O", 0.7676, 0.5755, 0.5027], ["O", 0.7013, 0.6384, 0.4324], ["B", 0.798, 0.7034, 0.865], ["B", 0.4718, 0.8768, 0.8555], ["O", 0.5198, 0.0916, 0.3583], ["B", 0.92, 0.1021, 0.8564], ["O", 0.2399, 0.4867, 0.7288], ["B", 0.112, 0.9171, 0.236], ["N", 0.495, 0.7619, 0.8464], ["B", 0.9171, 0.2948, 0.8885], ["N", 0.7463, 0.7177, 0.5647], ["O", 0.9962, 0.2406, 0.8714], ["B", 0.1107, 0.462, 0.3098], ["O", 0.8255, 0.229, 0.7901], ["N", 0.9039, 0.7748, 0.8913], ["B", 0.2535, 0.129, 0.879], ["O", 0.3366, 0.3765, 0.4016], ["O", 0.732, 0.1732, 0.5466], ["O", 0.4379, 0.258, 0.3607], ["O", 0.256, 0.8333, 0.3387], ["B", 0.7747, 0.343, 0.8995], ["O", 0.1747, 0.8091, 0.7767], ["B", 0.5372, 0.0559, 0.2326], ["B", 0.4209, 0.6419, 0.4757], ["O", 0.4597, 0.2777, 0.541], ["B", 0.2307, 0.1992, 0.7328], ["O", 0.9706, 0.7814, 0.5268], ["O", 0.4478, 0.8143, 0.6148], ["O", 0.7825, 0.0128, 0.8683], ["B", 0.4488, 0.9413, 0.6068], ["O", 0.2069, 0.0497, 0.2201], ["B", 0.8614, 0.724, 0.2231], ["N", 0.9261, 0.4283, 0.8933], ["N", 0.6583, 0.0706, 0.7273], ["B", 0.3362, 0.2545, 0.3884], ["O", 0.3002, 0.0862, 0.6528], ["O", 0.683, 0.893, 0.5861], ["N", 0.31, 0.5015, 0.471], ["O", 0.9183, 0.6836, 0.7937], ["B", 0.6641, 0.5517, 0.4705], ["B", 0.1715, 0.4841, 0.4717], ["O", 0.6137, 0.4538, 0.2638], ["H", 0.8767, 0.3864, 0.2038], ["H", 0.6273, 0.7673, 0.2427], ["H", 0.2658, 0.5634, 0.216], ["H", 0.2859, 0.4422, 0.1889], ["H", 0.9944, 0.528, 0.8841], ["H", 0.5805, 0.2957, 0.9057], ["H", 0.4117, 0.314, 0.8889], ["H", 0.5864, 0.7777, 0.8599]]}, "structure_after_r2scan": {"lattice_angstrom": [[11.0, 0.0, 0.0], [-5.5, 9.526, 0.0], [0.0, 0.0, 28.65]], "sites_fractional": [["Mo", 0.1293, 0.6656, 0.0598], ["S", 0.7962, 0.331, 0.0066], ["S", 0.7965, 0.3328, 0.115], ["Mo", 0.296, 0.9987, 0.0599], ["S", 0.9626, 0.6653, 0.0053], ["S", 0.9628, 0.6653, 0.1145], ["Mo", 0.1292, 0.1652, 0.0602], ["S", 0.7958, 0.8323, 0.0056], ["S", 0.796, 0.8311, 0.1148], ["Mo", 0.2961, 0.4991, 0.0601], ["S", 0.9623, 0.1649, 0.0057], ["S", 0.9629, 0.165, 0.115], ["Mo", 0.4624, 0.8323, 0.0601], ["S", 0.1291, 0.4982, 0.0056], ["S", 0.1295, 0.4994, 0.1146], ["Mo", 0.4633, 0.3325, 0.0599], ["S", 0.1294, 0.9992, 0.0056], ["S", 0.1291, 0.9981, 0.1142], ["Mo", 0.6293, 0.6649, 0.0601], ["S", 0.2959, 0.3322, 0.0056], ["S", 0.2963, 0.3323, 0.1146], ["Mo", 0.7959, 0.9984, 0.0605], ["S", 0.4628, 0.6657, 0.0055], ["S", 0.4627, 0.6662, 0.1144], ["Mo", 0.6297, 0.1651, 0.0609], ["S", 0.2961, 0.8323, 0.0052], ["S", 0.2953, 0.8319, 0.1145], ["Mo", 0.796, 0.4987, 0.06], ["S", 0.4647, 0.1654, 0.0062], ["S", 0.4623, 0.1659, 0.1145], ["Mo", 0.9627, 0.8319, 0.0599], ["S", 0.6296, 0.4989, 0.0053], ["S", 0.6295, 0.498, 0.1144], ["Mo", 0.9629, 0.3317, 0.0604], ["S", 0.6295, 0.999, 0.006], ["S", 0.6288, 0.9978, 0.1152], ["B", 0.0924, 0.9011, 0.4981], ["B", 0.4673, 0.3451, 0.4973], ["B", 0.6821, 0.1904, 0.5858], ["N", 0.6725, 0.3081, 0.5932], ["N", 0.6609, 0.9961, 0.4795], ["B", 0.3373, 0.4033, 0.4515], ["O", 0.5295, 0.5657, 0.2093], ["N", 0.7777, 0.1693, 0.8971], ["B", 0.1808, 0.7311, 0.3587], ["N", 0.1364, 0.9511, 0.8886], ["O", 0.1947, 0.0069, 0.5834], ["O", 0.246, 0.1509, 0.4073], ["O", 0.6207, 0.2045, 0.2211], ["O", 0.9783, 0.7499, 0.7124], ["O", 0.5942, 0.4782, 0.5805], ["O", 0.5544, 0.4803, 0.4766], ["B", 0.5389, 0.0247, 0.725], ["B", 0.7119, 0.0389, 0.8747], ["B", 0.44, 0.166, 0.3409], ["O", 0.9628, 0.4314, 0.3361], ["O", 0.3142, 0.3181, 0.6946], ["O", 0.9602, 0.8166, 0.2256], ["O", 0.4877, 0.7091, 0.2641], ["O", 0.0878, 0.6545, 0.8469], ["O", 0.5059, 0.5681, 0.774], ["O", 0.3199, 0.3673, 0.2771], ["B", 0.8217, 0.862, 0.5735], ["O", 0.7642, 0.5771, 0.2118], ["B", 0.5897, 0.805, 0.5974], ["O", 0.1444, 0.4235, 0.296], ["B", 0.056, 0.6824, 0.8026], ["B", 0.4422, 0.6318, 0.7971], ["O", 0.1883, 0.6387, 0.3279], ["O", 0.0127, 0.0564, 0.8144], ["B", 0.7805, 0.1657, 0.7537], ["O", 0.6784, 0.5868, 0.8255], ["O", 0.3289, 0.0851, 0.3114], ["O", 0.1737, 0.6134, 0.466], ["O", 0.9181, 0.2071, 0.7377], ["B", 0.6401, 0.5601, 0.2392], ["B", 0.6648, 0.1745, 0.3707], ["O", 0.9583, 0.9578, 0.5804], ["B", 0.2458, 0.1452, 0.456], ["B", 0.2481, 0.4329, 0.2689], ["B", 0.1542, 0.1408, 0.806], ["O", 0.373, 0.951, 0.5971], ["O", 0.4264, 0.9971, 0.7019], ["B", 0.9467, 0.325, 0.7644], ["B", 0.8834, 0.6768, 0.7467], ["O", 0.6618, 0.3218, 0.9055], ["B", 0.7491, 0.2525, 0.2431], ["O", 0.1929, 0.2177, 0.765], ["O", 0.0658, 0.4458, 0.7728], ["O", 0.3856, 0.2498, 0.2224], ["N", 0.6955, 0.0682, 0.3899], ["B", 0.2025, 0.4947, 0.7598], ["O", 0.7639, 0.1646, 0.2746], ["B", 0.3039, 0.0179, 0.6101], ["B", 0.7501, 0.1289, 0.5057], ["O", 0.8008, 0.7375, 0.6623], ["O", 0.4654, 0.7602, 0.5135], ["B", 0.6845, 0.9521, 0.3624], ["B", 0.4272, 0.3537, 0.2548], ["N", 0.7371, 0.6383, 0.7413], ["O", 0.3483, 0.4987, 0.6435], ["O", 0.6622, 0.9476, 0.3156], ["O", 0.3755, 0.0298, 0.2175], ["O", 0.3493, 0.1668, 0.9095], ["N", 0.3297, 0.2846, 0.4779], ["O", 0.0684, 0.3725, 0.4859], ["B", 0.6394, 0.5952, 0.7799], ["N", 0.2914, 0.5259, 0.2242], ["B", 0.9534, 0.3408, 0.458], ["B", 0.0636, 0.9457, 0.6012], ["O", 0.6191, 0.0724, 0.6161], ["O", 0.5606, 0.6606, 0.6009], ["B", 0.3095, 0.1073, 0.2223], ["B", 0.6035, 0.3555, 0.5672], ["B", 0.2236, 0.7479, 0.8305], ["O", 0.5315, 0.9815, 0.2572], ["O", 0.0436, 0.8732, 0.6425], ["O", 0.1077, 0.6898, 0.3992], ["O", 0.8587, 0.3814, 0.2348], ["B", 0.2392, 0.9425, 0.3144], ["N", 0.9744, 0.4402, 0.4212], ["B", 0.0111, 0.8478, 0.8866], ["O", 0.2548, 0.1546, 0.8358], ["B", 0.9411, 0.7882, 0.6718], ["O", 0.3422, 0.8039, 0.8538], ["B", 0.653, 0.0319, 0.2826], ["B", 0.2956, 0.4289, 0.6864], ["B", 0.6494, 0.7509, 0.4147], ["B", 0.565, 0.8521, 0.4803], ["N", 0.8279, 0.2108, 0.4649], ["N", 0.5447, 0.7468, 0.4453], ["N", 0.172, 0.0162, 0.4784], ["B", 0.3647, 0.0802, 0.6942], ["O", 0.708, 0.8495, 0.3807], ["O", 0.5624, 0.6003, 0.6817], ["B", 0.6483, 0.6127, 0.5752], ["O", 0.57, 0.953, 0.8753], ["B", 0.8603, 0.6992, 0.5201], ["B", 0.4543, 0.6138, 0.2305], ["O", 0.728, 0.6983, 0.2639], ["O", 0.1271, 0.8707, 0.2853], ["O", 0.3387, 0.1395, 0.7315], ["B", 0.6992, 0.659, 0.6947], ["O", 0.2999, 0.5745, 0.7925], ["B", 0.4863, 0.5804, 0.6424], ["B", 0.8958, 0.3958, 0.3778], ["B", 0.7304, 0.0877, 0.4389], ["O", 0.7527, 0.3131, 0.3776], ["B", 0.0848, 0.5825, 0.4286], ["O", 0.8027, 0.6032, 0.486], ["O", 0.7036, 0.6636, 0.4239], ["B", 0.7835, 0.661, 0.8533], ["B", 0.4793, 0.8378, 0.8506], ["O", 0.5399, 0.1292, 0.3476], ["B", 0.937, 0.0947, 0.8418], ["O", 0.2347, 0.479, 0.7152], ["B", 0.0842, 0.9081, 0.2454], ["N", 0.5218, 0.7547, 0.8242], ["B", 0.9212, 0.2705, 0.8835], ["N", 0.7747, 0.7218, 0.5546], ["O", 0.0031, 0.2319, 0.8583], ["B", 0.098, 0.4992, 0.3206], ["O", 0.8133, 0.2858, 0.7815], ["N", 0.8783, 0.7395, 0.8824], ["B", 0.2433, 0.087, 0.8786], ["O", 0.3453, 0.3992, 0.4036], ["O", 0.7555, 0.1709, 0.5492], ["O", 0.4457, 0.2828, 0.3605], ["O", 0.2569, 0.8714, 0.3499], ["B", 0.7719, 0.2999, 0.9026], ["O", 0.1898, 0.7726, 0.7849], ["B", 0.5107, 0.0736, 0.2309], ["B", 0.4373, 0.6575, 0.4778], ["O", 0.5166, 0.2892, 0.5284], ["B", 0.2814, 0.2263, 0.7309], ["O", 0.0047, 0.7861, 0.5211], ["O", 0.4888, 0.8258, 0.6143], ["O", 0.7977, 0.0001, 0.8498], ["B", 0.4957, 0.9564, 0.6099], ["O", 0.1664, 0.0369, 0.2252], ["B", 0.8302, 0.7056, 0.2345], ["N", 0.9215, 0.3952, 0.8969], ["N", 0.6521, 0.0478, 0.745], ["B", 0.3436, 0.278, 0.3885], ["O", 0.3272, 0.0927, 0.6508], ["O", 0.7212, 0.8976, 0.5839], ["N", 0.3253, 0.5156, 0.4762], ["O", 0.9257, 0.6399, 0.7862], ["B", 0.6832, 0.579, 0.4614], ["B", 0.1879, 0.4995, 0.4791], ["O", 0.5631, 0.4366, 0.2672], ["H", 0.8301, 0.4411, 0.2185], ["H", 0.5859, 0.7502, 0.2734], ["H", 0.244, 0.5851, 0.2228], ["H", 0.2657, 0.466, 0.1946], ["H", 0.9819, 0.4977, 0.8891], ["H", 0.5735, 0.2356, 0.9099], ["H", 0.401, 0.2629, 0.8991], ["H", 0.6273, 0.7965, 0.8255]]}, "definitions": "The barrier for holes is the channel's valence edge less the insulator's, and that for electrons is the insulator's conduction edge less the channel's. By our own rule, the glass's valence edge passes over one filled level for every 20 anions, which in oxides usually puts it 0.2 to 0.7 eV under the highest, and with nitrogen can put it further. Its conduction edge passes over up to as many empty levels that are spread over fewer than ten atoms.", "run_times": ["r²SCAN and HSE06 on the channel in our DFT code, 2 runs (3 to 12 atoms): 8 to 30 s each on 16 vCPUs (AMD EPYC, Intel Xeon).", "melt, quench and vibrations of the glass with PET-MAD, 6 runs (137 atoms): 1,628 to 3,449 s each on 4 vCPUs (AMD EPYC, Intel Xeon).", "r²SCAN relaxation of the glass in our DFT code, 6 runs (137 atoms): 357 to 791 s each on 16 vCPUs (AMD EPYC, Intel Xeon).", "levels of the glass in our DFT code, once with HSE06 and twice with dielectric-dependent PBE0, 6 runs (137 atoms): 206 to 301 s each on 16 vCPUs (AMD EPYC).", "melt and quench of the film with PET-MAD, 16 runs (163 atoms): 1,850 to 3,178 s each on 4 vCPUs (AMD EPYC).", "relaxation of the sheet on the film with PET-MAD and D3, 16 runs (199 atoms): 278 to 2,195 s each on 4 vCPUs (AMD EPYC, Intel Xeon).", "r²SCAN+rVV10 relaxation of the stack in our DFT code, 16 runs (199 atoms): 59 to 230 s each on 16 vCPUs (AMD EPYC, Intel Xeon)."]}